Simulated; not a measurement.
{"formula": "YAg2", "space_group": "I4/mmm", "property": "optical response and colour of a metal", "method": {"name": "r²SCAN", "program": "dft", "known_error": "In our tests on 21 metals, its reflectance near 633 nm missed the measured one by 4 percentage points in the median, but by 19 to 28 in copper, TiN and AuAl₂, and in an earlier test by 38 in VN."}, "notes": ["The spectrum is that of independent particles, without local fields or spin–orbit coupling. The free electrons' damping isn't calculated, but taken as 0.1 eV. The transitions between bands are smeared by 0.1 eV, and their lifetimes, which would smooth peaks and dips, are left out.", "A reflectance is a flat surface's at normal incidence, and the colour is that of its mirror reflection in daylight. They and ε are means over polarisations. The film is free-standing and has that mean ε, and the sunlight is AM1.5G. The sphere is far smaller than the wavelength, and a value for a range is a mean over photon energy. The dip is the lowest clear local minimum from 390 to 750 nm, and its place is only rough.", "r²SCAN puts the filled d bands of Ag too high, so any transitions from them begin too low, in a true metal by some tenths of an eV.", "The lowest plasmon is taken as the first energy at which ε₁ rises through zero with an ε₂ under 2, or under 5 if that zero is sharp. The strongest peak of energy loss can lie far higher. Over 8 eV ε₁ often grazes zero, so the plasmon can be many eV wide, and another zero could have counted. Its energy hasn't been tested against measurement."], "caution": "The crystal's structure or ground state is in some doubt; see the notes after the results.", "values": {"unscreened_plasma_energy_of_free_electrons_eV": 4.56, "least_unscreened_plasma_energy_over_polarisations_eV": 4.26, "polarisation_of_plasmon_and_onset": "none, as they are those of the mean ε", "lowest_plasmon_eV": 10.64, "interband_onset_eV": null, "reflectance_percent": {"450 nm": 54, "550 nm": 52, "633 nm": 49, "650 nm": 49}, "permittivity_at_633_nm": {"ε1": 3.2, "ε2": 18}, "dip_in_reflectance": {"wavelength_nm": 700, "reflectance_percent": 46}, "interband_ε2": {"0.5 eV": 9.6, "0.75 eV": 9.8, "1 eV": 13, "1.25 eV": 18, "1.5 eV": 18, "2 eV": 17, "3 eV": 6.8, "5 eV": 5.5}, "colour_CIELAB": {"L*": 77, "a*": -3, "b*": -2, "C*": 3}, "sunlight_absorbed_by_an_opaque_piece_percent": 48, "daylight_through_a_10_nm_film_percent": 25, "width_of_hyperbolic_range_eV": 0.0, "absorption_of_a_small_sphere_in_water_um2_per_um3": {"400 to 700 nm": 20, "700 to 1350 nm": 7.2}, "mean_interband_ε2_from_800_to_2500_nm": 14}, "structure": {"cell": {"a": 3.715, "c": 9.226}, "sites": [["Y", "2a", 0, 0, 0], ["Ag", "4e", 0, 0, 0.3291]], "relaxed_in": "r²SCAN", "starting_structure": "a calculated one from the Materials Project"}, "ground_state": {"method": "r²SCAN", "program": "dft", "energy_above_hull_meV_per_atom": 0, "magnetic_order": "none"}, "notes_on_the_results": {"notes": ["The free electrons' plasma energy is 4.56 eV (4.7 across c and 4.3 along c). The mean ε₁ first rises through zero at 0.97 eV, but with an ε₂ of 14 that is too damped to count as a plasmon. The lowest zero that is sharp, or has little loss, is the plasmon at 10.64 eV.", "Up to 8 eV, the mean ε₂ of the transitions between bands has local peaks of 21 at 1.4 eV, 19 at 2.3 eV, 9.2 at 3.8 eV and 6.2 at 6.8 eV. It is already over 1 at 0.3 eV, the lowest energy that is looked at, so no onset is given. A clear window, in which it stays under 1 just above the plasmon, is looked for only where the plasmon lies under 5 eV.", "At 633 nm, depending on the polarisation, it reflects 50% across c and 47% along c, a contrast of 3 points.", "Between 0.5 and 5 eV, a small sphere of it in water absorbs with its most prominent peak at 3.15 eV, where its cross-section for each volume is 46 μm² per μm³ and ε is −3.2 + 4.7i for the polarisation that absorbs most. By 5 eV that cross-section has risen further, to 87. The sphere's plasmon needs ε₁ near −3.5 and a small ε₂.", "From 3.75 eV to 4.47 eV, ε₁ is negative for one polarisation and positive for another, and that is the widest of several such stretches. But to count as hyperbolic it has to be larger in size than ε₂ in both, and no such range is 0.05 eV wide. Within that stretch it comes nearest at 4.19 eV, where ε is −1.5 + 8.5i across c and 1.6 + 8.6i along c.", "The remaining notes are on the crystal's structure and ground state.", "Learned potentials relaxed some other structures of this formula and put them higher, and DFT didn't calculate them, so one may still be lower."]}, "run_times": {"this_property": ["r²SCAN single point with independent-particle optics (3 atoms, 972 k-points, 24 empty bands): 93 s on 4 vCPUs (AMD EPYC)."]}}